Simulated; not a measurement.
{"formula": "Bi3TeSe2", "space_group": "P-3m1", "property": "vacancy", "of": {"defect": "Te vacancy", "charge": 0}, "method": {"name": "r²SCAN+rVV10 supercell, relaxed in a fixed cell", "program": "dft", "known_error": "In 25 pure metals the vacancy's energy was 0.3 eV from the measured one on average and up to 1.1 eV off; no alloy or metallic compound was checked, and of magnetic compounds only two oxides, whose O vacancies were 0.3 and 0.9 eV too high."}, "notes": ["It is in a supercell of 84 atoms that repeats every 11.4 Å.", "Its cell was run without spin, so no moment was looked for.", "In the compound the chemical potential of Te is at most its element's, and wherever it is lower, the vacancy costs less by as much.", "The values leave out spin–orbit coupling.", "The remaining notes are on the crystal's structure and ground state.", "The ground state's two gaps alone don't show whether spin–orbit coupling has inverted the bands."], "caution": "The crystal's structure or ground state is in some doubt; see the notes after the results.", "values": {"formation_energy_with_its_atom_put_in_its_element_eV": 2.03, "the_same_with_no_atom_moved_eV": 2.38, "element_as": "trigonal Te (space group P3_121)", "change_of_net_moment_muB": null}, "structure": {"cell": {"a": 4.292, "c": 23.739}, "sites": [["Bi", "2c", 0, 0, 0.1176], ["Bi", "2d", "1/3", "2/3", 0.2934], ["Bi", "2d", "1/3", "2/3", 0.536], ["Te", "2d", "1/3", "2/3", 0.7939], ["Se", "2c", 0, 0, 0.3565], ["Se", "2d", "1/3", "2/3", 0.056]], "relaxed_in": "r²SCAN+rVV10", "starting_structure": "a calculated one from the Open Quantum Materials Database"}, "ground_state": {"method": "r²SCAN+rVV10", "program": "dft", "energy_above_hull_meV_per_atom": 34, "magnetic_order": "none"}, "notes_on_the_results": {"notes": ["Relaxing moves the nearest atoms: 6 Bi by between 0.49 Å inwards and 0.05 Å outwards. The only distance that shortens by 0.4 Å or more, to under 3.6 Å, is Bi–Bi, from 4.29 to 3.39 Å.", "A learned potential (PET-OMat) gave DFT its first guess. It also pushed the atoms around this vacancy to look for other minima, and the lowest that it reached in that way led DFT to the form that counts. Such a search can miss a still lower one. Also relaxed: the same site from its first guess, 0.05 eV higher (its largest move is Bi's 0.36 Å).", "The remaining notes are on the crystal's structure and ground state.", "Another structure of this formula, one from OQMD in space group P-3m1 too but with its atoms arranged differently, lies 31 meV per atom below the crystal.", "The ground state's bands, in r²SCAN+rVV10, touch or overlap only slightly, and that functional can close a real gap."]}, "run_times": {"this_property": ["The learned potential PET-OMat, relaxations of a supercell with a vacancy (83 atoms, 1 defect position): 41 s on 16 vCPUs (AMD EPYC).", "r²SCAN+rVV10 relaxation in a fixed cell, 4 runs (12 k-points): from 1.9 min (83 atoms, 5 steps) to 12 min (84 atoms, 6 steps) on 16 vCPUs, summing to 24 min.", "r²SCAN+rVV10 single point, 4 runs: from 47 s (12 atoms, 420 k-points) to 14 min (83 atoms, 60 k-points) on 16 vCPUs (Intel Xeon), summing to 28 min.", "r²SCAN+rVV10 single point (12 atoms, 84 k-points): 31 s on 4 vCPUs (Intel Xeon).", "Together these used 14 vCPU-hours.", "Its runs, timed or not, include those on the perfect crystal, but not any shared ones behind its element's energy."]}}